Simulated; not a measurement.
{"material": "Ge/Si on Ge(001)", "family": "junctions of silicon, germanium and tin", "design": {"substrate": "Ge", "face": "001", "first": "Ge", "second": "Si"}, "junction": "Ge/Si on Ge(001)", "substrate": "Ge", "face": "001", "method": "VASP. Each layer is strained to the substrate's lattice and relaxed in r²SCAN+rVV10. Its band edges are HSE06's, plus the shift that spin–orbit coupling gives the valence edge in r²SCAN. A superlattice of the two, relaxed in r²SCAN, lines them up. An alloy's conduction edge is the centre of its lowest unfolded valley.", "check_against_measurements": {"summary": "Against 19 measured junctions on (001), the barrier for holes missed by 0.10 eV on average, which passed narrowly. Most were measured by only one laboratory each, 17 have pure silicon as one side, and only three differ in tin, by up to 10%. The four barriers for electrons all join silicon to alloys with at most 35% germanium, so those in germanium-rich or tin alloys are unchecked, as are junctions of germanium with its tin alloys, the (110) face and the gaps.", "properties": {"barrier for holes": {"bar": "met", "least_change_taken_as_resolved": "0.2 eV"}, "barrier for electrons": {"bar": "missed, with only four measured junctions against the six needed, though those were 0.05 eV off on average", "least_change_taken_as_resolved": "0.2 eV"}}}, "limits": "The atoms are at rest and the interfaces abrupt. Each layer is taken as coherent and uniform, whether or not it could be grown so. This method's gaps are mostly too small, by up to about 0.3 eV in cubic III–V compounds, 0.5 in cubic II–VI ones and 0.9 in ZnO, so it can close a narrow gap that is really open.", "definition": "A barrier is the step in energy that a carrier meets in passing from the first layer into the second, as the mean of the superlattice's two interfaces. For electrons it is the second layer's conduction edge less the first's, and for holes the first layer's valence edge less the second's.", "barriers_eV": {"HSE06": {"electrons": -0.769, "holes": 0.427}, "HSE06 with spin–orbit coupling": {"electrons": -0.769, "holes": 0.522}}, "alignment_as_calculated": "of type III (a broken gap), with electrons in the second layer and holes in the first, whose edges overlap by 0.05 eV (within the method's error of touching)", "first_layer": {"material": "Ge", "cell": "four atoms", "unstrained_a_by_Vegards_law_A": 5.65, "mean_strain_in_plane_percent": 0.0, "strain_along_growth_axis_percent": 0.0, "mean_tensile_stress_in_plane_GPa": -0.0, "mean_bond_lengths_A": {"Ge–Ge": 2.447}, "band_gap_eV": {"HSE06": 0.812, "HSE06 with spin–orbit coupling": 0.716}, "HSE06_valleys_above_conduction_edge_eV": {"L": [-0.0, -0.0, 0.0, 0.0], "Γ": [0.09], "Δ": [0.24, 0.24, 0.24], "X": [0.44, 0.44, 0.44]}, "r2SCAN_splitting_of_top_two_valence_bands_eV": 0.0, "structure_before_relaxing": {"cell_A": [[3.995, 0.0, 0.0], [0.0, 3.995, 0.0], [0.0, 0.0, 5.65]], "symbols": ["Ge", "Ge", "Ge", "Ge"], "positions_A": [[0.0, 0.0, 0.706], [1.998, 0.0, 2.119], [1.998, 1.998, 3.531], [0.0, 1.998, 4.944]]}, "structure_after_relaxing": {"cell_A": [[3.995, 0.0, 0.0], [0.0, 3.995, 0.0], [0.0, 0.0, 5.65]], "symbols": ["Ge", "Ge", "Ge", "Ge"], "positions_A": [[0.0, 0.0, 0.706], [1.998, 0.0, 2.119], [1.998, 1.998, 3.531], [0.0, 1.998, 4.944]]}}, "second_layer": {"material": "Si", "cell": "four atoms", "unstrained_a_by_Vegards_law_A": 5.432, "mean_strain_in_plane_percent": 4.01, "strain_along_growth_axis_percent": -3.08, "mean_tensile_stress_in_plane_GPa": 6.6, "mean_bond_lengths_A": {"Si–Si": 2.392}, "band_gap_eV": {"HSE06": 0.469, "HSE06 with spin–orbit coupling": 0.469}, "HSE06_valleys_above_conduction_edge_eV": {"Δ": [0.65, 0.65, -0.0], "X": [0.78, 0.78, 0.22], "L": [1.11, 1.11, 1.11, 1.11], "Γ": [2.34]}, "r2SCAN_splitting_of_top_two_valence_bands_eV": 0.465, "structure_before_relaxing": {"cell_A": [[3.995, 0.0, 0.0], [0.0, 3.995, 0.0], [0.0, 0.0, 5.235]], "symbols": ["Si", "Si", "Si", "Si"], "positions_A": [[0.0, 0.0, 0.654], [1.998, 0.0, 1.963], [1.998, 1.998, 3.272], [0.0, 1.998, 4.58]]}, "structure_after_relaxing": {"cell_A": [[3.995, 0.0, 0.0], [0.0, 3.995, 0.0], [0.0, 0.0, 5.265]], "symbols": ["Si", "Si", "Si", "Si"], "positions_A": [[-0.0, 0.0, 0.658], [1.998, -0.0, 1.974], [1.998, 1.998, 3.29], [0.0, 1.998, 4.607]]}}, "superlattice_before_relaxing": {"cell_A": [[3.995, 0.0, 0.0], [0.0, 3.995, 0.0], [0.0, 0.0, 32.744]], "symbols": ["Ge", "Ge", "Ge", "Ge", "Ge", "Ge", "Ge", "Ge", "Ge", "Ge", "Ge", "Ge", "Si", "Si", "Si", "Si", "Si", "Si", "Si", "Si", "Si", "Si", "Si", "Si"], "positions_A": [[3.995, 3.995, 0.706], [1.998, 3.995, 2.119], [1.998, 1.998, 3.531], [3.995, 1.998, 4.944], [3.995, 3.995, 6.356], [1.998, 3.995, 7.769], [1.998, 1.998, 9.181], [3.995, 1.998, 10.594], [3.995, 3.995, 12.006], [1.998, 3.995, 13.419], [1.998, 1.998, 14.831], [3.995, 1.998, 16.244], [3.995, 3.995, 17.608], [1.998, 3.995, 18.924], [1.998, 1.998, 20.24], [3.995, 1.998, 21.557], [3.995, 3.995, 22.873], [1.998, 3.995, 24.189], [1.998, 1.998, 25.505], [3.995, 1.998, 26.821], [3.995, 3.995, 28.137], [1.998, 3.995, 29.454], [1.998, 1.998, 30.77], [3.995, 1.998, 32.086]]}, "superlattice_after_relaxing": {"cell_A": [[3.995, 0.0, 0.0], [0.0, 3.995, 0.0], [0.0, 0.0, 32.744]], "symbols": ["Ge", "Ge", "Ge", "Ge", "Ge", "Ge", "Ge", "Ge", "Ge", "Ge", "Ge", "Ge", "Si", "Si", "Si", "Si", "Si", "Si", "Si", "Si", "Si", "Si", "Si", "Si"], "positions_A": [[3.995, 3.995, 0.688], [1.998, 3.995, 2.109], [1.998, 1.998, 3.523], [3.995, 1.998, 4.937], [3.995, 3.995, 6.352], [1.998, 3.995, 7.767], [1.998, 1.998, 9.182], [3.995, 1.998, 10.598], [3.995, 3.995, 12.013], [1.998, 3.995, 13.428], [1.998, 1.998, 14.841], [3.995, 1.998, 16.261], [3.995, 3.995, 17.622], [1.998, 3.995, 18.929], [1.998, 1.998, 20.244], [3.995, 1.998, 21.559], [3.995, 3.995, 22.874], [1.998, 3.995, 24.189], [1.998, 1.998, 25.504], [3.995, 1.998, 26.819], [3.995, 3.995, 28.134], [1.998, 3.995, 29.449], [1.998, 1.998, 30.764], [3.995, 1.998, 32.072]]}, "run_times": ["r²SCAN+rVV10 relaxation of a strained layer in VASP, 2 runs (4 atoms): 76 to 81 s each on 16 vCPUs (AMD EPYC, Intel Xeon).", "r²SCAN and HSE06 levels of a strained layer in VASP, 2 runs (4 atoms): 28 to 237 s each on 16 vCPUs (Intel Xeon).", "r²SCAN levels of a strained layer, without and with spin–orbit coupling, in VASP, 2 runs (4 atoms): 25 to 44 s each on 16 vCPUs (AMD EPYC).", "r²SCAN relaxation of the superlattice in VASP (24 atoms): 200 s on 16 vCPUs (Intel Xeon)."]}